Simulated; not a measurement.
{"material": "amorphous Mg₀.₅Ta₀.₅O₁.₂₇N₀.₃₂ on 4H-SiC", "family": "amorphous insulators on GaN and silicon carbide", "design": {"channel": "4H-SiC", "host": "Mg", "guest": "Ta", "share": 0.5, "nitrogen": 0.2}, "what": "one periodic stack of amorphous Mg₀.₅Ta₀.₅O₁.₂₇N₀.₃₂ and 4H-SiC(0001), with two interfaces", "formula": "Mg20Ta20C120H24N14O61Si120", "method": "Quenched from the melt with the learned potential PET-MAD, and partly relaxed in r²SCAN with the channel's inner planes held. The barriers use this stack's line-up, HSE06 edges for the channel, and dielectric-dependent PBE0 edges for the vibrating glass. The channel is two mirrored halves, whose backs are capped with hydrogen and face each other across a gap.", "check_against_measurements": {"summary": "Barriers for holes were compared with 18 photoemission values from three groups, mostly of simple oxides on GaN. A change of insulator within one group's values was 0.63 eV off, against 1.03 eV for predicting no change, but among the metal oxides alone it was hardly better than predicting no change. Barriers for electrons failed the same check (1.6 eV off, no better than no change), and oxynitrides, the interface's own dipole and the other properties are unchecked.", "properties": {"barrier for holes": {"bar": "missed, with an error in a change of 0.63 eV, where 0.5 was allowed and predicting no change gives 1.03", "least_change_taken_as_resolved": "0.65 eV"}}, "failed": {"barrier for electrons": "an error in a change of 1.63 eV, against a bar of 0.50 and 1.60 for predicting no change"}}, "known_limit": "Against 12 measured cases on GaN and SiC, ten of this method's conduction edges were within about 0.8 eV, as often high as low. MgO's was about 3 eV too low, and that of an oxide of Al and Ti 1.5 eV too high. So a change in the barrier for electrons between insulators was no better than predicting none.", "caveats": ["By our own rule, a cell is partly crystallised if its cations' strongest Bragg peak is over half a perfect crystal's. Glassy ones have 0.15 to 0.4 of it, and some lie between.", "The hybrid's gaps of these glasses can miss those of real films by about 2 eV either way. Silica's is 9.9 eV against a measured 8.9 (Afanas'ev and Stesmans, 2000), and MgO's barriers on GaN are 2.3 eV for holes and 0.1 for electrons, against a measured 1.2 and 2.8 (Supardan and colleagues, 2019)."], "why_null": "On GaN, this method put the conduction edge about 3 eV too low for MgO, and 1.5 eV too high for an oxide of Al and Ti, so it gives no barrier for electrons for insulators like those.", "quench_ps": 13.8, "partly_crystallised": false, "strongest_bragg_peak_of_the_cations": 0.186, "barriers_ev": {"electrons": null, "holes": 1.433}, "r2scan_gap_at_one_k_point_ev": 2.718, "largest_force_left_ev_angstrom": 0.09, "structure_from_learned_potential": {"lattice_angstrom": [[9.228, 5.328, 0.0], [-9.228, 5.328, 0.0], [0.0, 0.0, 45.971]], "sites_fractional": [["Si", 0.9984, 0.5018, 0.5953], ["Si", 0.1654, 0.8309, 0.5972], ["Si", 0.9986, 0.0039, 0.5954], ["Si", 0.1649, 0.3333, 0.5954], ["Si", 0.3373, 0.6674, 0.5964], ["Si", 0.3271, 0.1675, 0.5952], ["Si", 0.5037, 0.5041, 0.597], ["Si", 0.6665, 0.838, 0.5965], ["Si", 0.4993, 0.0062, 0.5967], ["Si", 0.6655, 0.3381, 0.5966], ["Si", 0.8341, 0.6755, 0.595], ["Si", 0.8342, 0.1733, 0.5967], ["C", 0.1685, 0.667, 0.583], ["C", 0.33, 0.0006, 0.5831], ["C", 0.1641, 0.1685, 0.5813], ["C", 0.3348, 0.4996, 0.583], ["C", 0.5001, 0.8378, 0.583], ["C", 0.4981, 0.3348, 0.583], ["C", 0.6654, 0.6709, 0.582], ["C", 0.8316, 0.0041, 0.5827], ["C", 0.6674, 0.1722, 0.5829], ["C", 0.8319, 0.5045, 0.5827], ["C", 0.0028, 0.8377, 0.5824], ["C", 0.0003, 0.3362, 0.5821], ["Si", 0.1673, 0.6669, 0.5416], ["Si", 0.3324, 0.9997, 0.5417], ["Si", 0.1661, 0.1669, 0.5408], ["Si", 0.3338, 0.4998, 0.5416], ["Si", 0.5001, 0.8342, 0.5417], ["Si", 0.4998, 0.3338, 0.5415], ["Si", 0.6661, 0.6674, 0.5412], ["Si", 0.8327, 0.0006, 0.5415], ["Si", 0.6669, 0.1678, 0.5416], ["Si", 0.8328, 0.5004, 0.5414], ["Si", 0.0009, 0.8342, 0.5414], ["Si", 0.9999, 0.3336, 0.5412], ["C", 0.1667, 0.5, 0.5278], ["C", 0.3333, 0.8333, 0.5278], ["C", 0.1667, 1.0, 0.5278], ["C", 0.3333, 0.3333, 0.5278], ["C", 0.5, 0.6667, 0.5278], ["C", 0.5, 0.1667, 0.5278], ["C", 0.6667, 0.5, 0.5278], ["C", 0.8333, 0.8333, 0.5278], ["C", 0.6667, 1.0, 0.5278], ["C", 0.8333, 0.3333, 0.5278], ["C", 0.0, 0.6667, 0.5278], ["C", 0.0, 0.1667, 0.5278], ["Si", 0.1667, 0.5, 0.4866], ["Si", 0.3333, 0.8333, 0.4866], ["Si", 0.1667, 1.0, 0.4866], ["Si", 0.3333, 0.3333, 0.4866], ["Si", 0.5, 0.6667, 0.4866], ["Si", 0.5, 0.1667, 0.4866], ["Si", 0.6667, 0.5, 0.4866], ["Si", 0.8333, 0.8333, 0.4866], ["Si", 0.6667, 1.0, 0.4866], ["Si", 0.8333, 0.3333, 0.4866], ["Si", 0.0, 0.6667, 0.4866], ["Si", 0.0, 0.1667, 0.4866], ["C", 0.1667, 0.6667, 0.4729], ["C", 0.3333, 0.0, 0.4729], ["C", 0.1667, 0.1667, 0.4729], ["C", 0.3333, 0.5, 0.4729], ["C", 0.5, 0.8333, 0.4729], ["C", 0.5, 0.3333, 0.4729], ["C", 0.6667, 0.6667, 0.4729], ["C", 0.8333, 0.0, 0.4729], ["C", 0.6667, 0.1667, 0.4729], ["C", 0.8333, 0.5, 0.4729], ["C", 0.0, 0.8333, 0.4729], ["C", 0.0, 0.3333, 0.4729], ["Si", 0.1667, 0.6667, 0.4318], ["Si", 0.3333, 0.0, 0.4318], ["Si", 0.1667, 0.1667, 0.4318], ["Si", 0.3333, 0.5, 0.4318], ["Si", 0.5, 0.8333, 0.4318], ["Si", 0.5, 0.3333, 0.4318], ["Si", 0.6667, 0.6667, 0.4318], ["Si", 0.8333, 0.0, 0.4318], ["Si", 0.6667, 0.1667, 0.4318], ["Si", 0.8333, 0.5, 0.4318], ["Si", 0.0, 0.8333, 0.4318], ["Si", 0.0, 0.3333, 0.4318], ["C", 1.0, 0.5, 0.4182], ["C", 0.1667, 0.8333, 0.4182], ["C", 0.0, 0.0, 0.4182], ["C", 0.1667, 0.3333, 0.4182], ["C", 0.3333, 0.6667, 0.4182], ["C", 0.3333, 0.1667, 0.4182], ["C", 0.5, 0.5, 0.4182], ["C", 0.6667, 0.8333, 0.4182], ["C", 0.5, 1.0, 0.4182], ["C", 0.6667, 0.3333, 0.4182], ["C", 0.8333, 0.6667, 0.4182], ["C", 0.8333, 0.1667, 0.4182], ["Si", 1.0, 0.5, 0.377], ["Si", 0.1667, 0.8333, 0.377], ["Si", 0.0, 0.0, 0.377], ["Si", 0.1667, 0.3333, 0.377], ["Si", 0.3333, 0.6667, 0.377], ["Si", 0.3333, 0.1667, 0.377], ["Si", 0.5, 0.5, 0.377], ["Si", 0.6667, 0.8333, 0.377], ["Si", 0.5, 1.0, 0.377], ["Si", 0.6667, 0.3333, 0.377], ["Si", 0.8333, 0.6667, 0.377], ["Si", 0.8333, 0.1667, 0.377], ["C", 0.1667, 0.6667, 0.3633], ["C", 0.3333, 0.0, 0.3633], ["C", 0.1667, 0.1667, 0.3633], ["C", 0.3333, 0.5, 0.3633], ["C", 0.5, 0.8333, 0.3633], ["C", 0.5, 0.3333, 0.3633], ["C", 0.6667, 0.6667, 0.3633], ["C", 0.8333, 0.0, 0.3633], ["C", 0.6667, 0.1667, 0.3633], ["C", 0.8333, 0.5, 0.3633], ["C", 0.0, 0.8333, 0.3633], ["C", 0.0, 0.3333, 0.3633], ["H", 0.1667, 0.6667, 0.34], ["H", 0.3333, 0.0, 0.34], ["H", 0.1667, 0.1667, 0.34], ["H", 0.3333, 0.5, 0.34], ["H", 0.5, 0.8333, 0.34], ["H", 0.5, 0.3333, 0.34], ["H", 0.6667, 0.6667, 0.34], ["H", 0.8333, 0.0, 0.34], ["H", 0.6667, 0.1667, 0.34], ["H", 0.8333, 0.5, 0.34], ["H", 0.0, 0.8333, 0.34], ["H", 0.0, 0.3333, 0.34], ["Si", 0.9972, 0.5007, 0.0003], ["Si", 0.169, 0.8345, 0.9991], ["Si", 0.002, 0.0021, 0.0001], ["Si", 0.166, 0.335, 1.0], ["Si", 0.3331, 0.6658, 0.9998], ["Si", 0.3376, 0.1702, 0.0003], ["Si", 0.4995, 0.4991, 0.9998], ["Si", 0.6658, 0.8348, 0.0003], ["Si", 0.4991, 0.0008, 0.9983], ["Si", 0.6683, 0.3364, 0.9997], ["Si", 0.8364, 0.6723, 0.9997], ["Si", 0.8318, 0.1643, 0.9993], ["C", 0.1662, 0.6665, 0.0131], ["C", 0.334, 0.0011, 0.013], ["C", 0.1684, 0.1687, 0.0132], ["C", 0.3339, 0.5005, 0.0135], ["C", 0.4984, 0.8342, 0.0134], ["C", 0.5024, 0.3357, 0.0141], ["C", 0.6662, 0.6675, 0.013], ["C", 0.8343, 0.0001, 0.0136], ["C", 0.6662, 0.1672, 0.0126], ["C", 0.8334, 0.5028, 0.0138], ["C", 0.0037, 0.8367, 0.0134], ["C", 0.9975, 0.3332, 0.0131], ["Si", 0.1666, 0.6668, 0.0546], ["Si", 0.3336, 0.0, 0.0544], ["Si", 0.167, 0.167, 0.0546], ["Si", 0.3337, 0.5002, 0.0547], ["Si", 0.4995, 0.8336, 0.0546], ["Si", 0.5006, 0.3339, 0.0549], ["Si", 0.6664, 0.6666, 0.0545], ["Si", 0.8335, 0.0, 0.0547], ["Si", 0.6663, 0.1666, 0.0543], ["Si", 0.8332, 0.5004, 0.0548], ["Si", 0.0009, 0.834, 0.0546], ["Si", 0.9992, 0.3332, 0.0546], ["C", 0.1667, 0.5, 0.0683], ["C", 0.3333, 0.8333, 0.0683], ["C", 0.1667, 1.0, 0.0683], ["C", 0.3333, 0.3333, 0.0683], ["C", 0.5, 0.6667, 0.0683], ["C", 0.5, 0.1667, 0.0683], ["C", 0.6667, 0.5, 0.0683], ["C", 0.8333, 0.8333, 0.0683], ["C", 0.6667, 1.0, 0.0683], ["C", 0.8333, 0.3333, 0.0683], ["C", 0.0, 0.6667, 0.0683], ["C", 0.0, 0.1667, 0.0683], ["Si", 0.1667, 0.5, 0.1095], ["Si", 0.3333, 0.8333, 0.1095], ["Si", 0.1667, 1.0, 0.1095], ["Si", 0.3333, 0.3333, 0.1095], ["Si", 0.5, 0.6667, 0.1095], ["Si", 0.5, 0.1667, 0.1095], ["Si", 0.6667, 0.5, 0.1095], ["Si", 0.8333, 0.8333, 0.1095], ["Si", 0.6667, 1.0, 0.1095], ["Si", 0.8333, 0.3333, 0.1095], ["Si", 0.0, 0.6667, 0.1095], ["Si", 0.0, 0.1667, 0.1095], ["C", 0.1667, 0.6667, 0.1233], ["C", 0.3333, 0.0, 0.1233], ["C", 0.1667, 0.1667, 0.1233], ["C", 0.3333, 0.5, 0.1233], ["C", 0.5, 0.8333, 0.1233], ["C", 0.5, 0.3333, 0.1233], ["C", 0.6667, 0.6667, 0.1233], ["C", 0.8333, 0.0, 0.1233], ["C", 0.6667, 0.1667, 0.1233], ["C", 0.8333, 0.5, 0.1233], ["C", 0.0, 0.8333, 0.1233], ["C", 0.0, 0.3333, 0.1233], ["Si", 0.1667, 0.6667, 0.1643], ["Si", 0.3333, 0.0, 0.1643], ["Si", 0.1667, 0.1667, 0.1643], ["Si", 0.3333, 0.5, 0.1643], ["Si", 0.5, 0.8333, 0.1643], ["Si", 0.5, 0.3333, 0.1643], ["Si", 0.6667, 0.6667, 0.1643], ["Si", 0.8333, 0.0, 0.1643], ["Si", 0.6667, 0.1667, 0.1643], ["Si", 0.8333, 0.5, 0.1643], ["Si", 0.0, 0.8333, 0.1643], ["Si", 0.0, 0.3333, 0.1643], ["C", 1.0, 0.5, 0.1779], ["C", 0.1667, 0.8333, 0.1779], ["C", 0.0, 0.0, 0.1779], ["C", 0.1667, 0.3333, 0.1779], ["C", 0.3333, 0.6667, 0.1779], ["C", 0.3333, 0.1667, 0.1779], ["C", 0.5, 0.5, 0.1779], ["C", 0.6667, 0.8333, 0.1779], ["C", 0.5, 1.0, 0.1779], ["C", 0.6667, 0.3333, 0.1779], ["C", 0.8333, 0.6667, 0.1779], ["C", 0.8333, 0.1667, 0.1779], ["Si", 1.0, 0.5, 0.2191], ["Si", 0.1667, 0.8333, 0.2191], ["Si", 0.0, 0.0, 0.2191], ["Si", 0.1667, 0.3333, 0.2191], ["Si", 0.3333, 0.6667, 0.2191], ["Si", 0.3333, 0.1667, 0.2191], ["Si", 0.5, 0.5, 0.2191], ["Si", 0.6667, 0.8333, 0.2191], ["Si", 0.5, 1.0, 0.2191], ["Si", 0.6667, 0.3333, 0.2191], ["Si", 0.8333, 0.6667, 0.2191], ["Si", 0.8333, 0.1667, 0.2191], ["C", 0.1667, 0.6667, 0.2328], ["C", 0.3333, 0.0, 0.2328], ["C", 0.1667, 0.1667, 0.2328], ["C", 0.3333, 0.5, 0.2328], ["C", 0.5, 0.8333, 0.2328], ["C", 0.5, 0.3333, 0.2328], ["C", 0.6667, 0.6667, 0.2328], ["C", 0.8333, 0.0, 0.2328], ["C", 0.6667, 0.1667, 0.2328], ["C", 0.8333, 0.5, 0.2328], ["C", 0.0, 0.8333, 0.2328], ["C", 0.0, 0.3333, 0.2328], ["H", 0.1667, 0.6667, 0.2561], ["H", 0.3333, 0.0, 0.2561], ["H", 0.1667, 0.1667, 0.2561], ["H", 0.3333, 0.5, 0.2561], ["H", 0.5, 0.8333, 0.2561], ["H", 0.5, 0.3333, 0.2561], ["H", 0.6667, 0.6667, 0.2561], ["H", 0.8333, 0.0, 0.2561], ["H", 0.6667, 0.1667, 0.2561], ["H", 0.8333, 0.5, 0.2561], ["H", 0.0, 0.8333, 0.2561], ["H", 0.0, 0.3333, 0.2561], ["O", 0.6693, 0.3653, 0.8492], ["Mg", 0.5062, 0.6657, 0.9423], ["Ta", 0.3194, 0.8325, 0.9342], ["N", 0.1315, 0.5424, 0.6779], ["Ta", 0.8372, 0.5212, 0.9398], ["O", 0.499, 0.8265, 0.918], ["O", 0.3295, 0.6578, 0.9637], ["Mg", 0.8998, 0.4534, 0.7557], ["O", 0.669, 0.8429, 0.6326], ["O", 0.0357, 0.9743, 0.6848], ["O", 0.6666, 0.8364, 0.7979], ["O", 0.0818, 0.2626, 0.6827], ["Mg", 0.4516, 0.7401, 0.8774], ["O", 0.9875, 0.4995, 0.9638], ["Ta", 0.5166, 0.1789, 0.7692], ["N", 0.6094, 0.419, 0.6929], ["O", 0.8451, 0.4732, 0.7957], ["Mg", 0.6967, 0.2772, 0.8888], ["O", 0.2618, 0.2602, 0.8024], ["O", 0.1541, 0.3184, 0.6313], ["O", 0.5159, 0.3486, 0.7861], ["O", 0.1582, 0.3377, 0.9648], ["Mg", 0.6841, 0.6613, 0.8891], ["Ta", 0.2923, 0.4102, 0.8861], ["O", 0.8465, 0.3202, 0.6866], ["N", 0.6716, 0.3537, 0.962], ["Ta", 0.2613, 0.674, 0.7668], ["Mg", 0.1844, 0.4464, 0.7112], ["O", 0.6561, 0.3521, 0.6329], ["O", 0.7587, 0.6455, 0.8086], ["O", 0.8231, 0.6779, 0.8587], ["Mg", 0.1227, 0.1892, 0.9367], ["O", 0.4284, 0.8022, 0.7453], ["O", 0.6305, 0.7687, 0.8594], ["O", 0.7595, 0.8133, 0.7325], ["N", 0.3787, 0.0876, 0.741], ["Ta", 0.8315, 0.5361, 0.8342], ["O", 0.2079, 0.6485, 0.9138], ["O", 0.237, 0.0134, 0.8482], ["O", 0.6637, 0.5016, 0.9174], ["O", 0.989, 0.4942, 0.6308], ["Mg", 0.6691, 0.2696, 0.7073], ["N", 0.3055, 0.9372, 0.9038], ["O", 0.3751, 0.5099, 0.689], ["O", 0.8312, 0.6905, 0.6301], ["N", 0.2077, 0.7665, 0.796], ["O", 0.8237, 0.5762, 0.7399], ["Mg", 0.6018, 0.7823, 0.7588], ["Mg", 0.0447, 0.6108, 0.889], ["N", 0.6824, 0.6904, 0.6772], ["Mg", 0.2079, 0.6052, 0.8293], ["O", 0.1245, 0.3499, 0.9071], ["Mg", 0.6345, 0.0161, 0.6607], ["Ta", 0.6984, 0.6264, 0.7211], ["O", 0.0176, 0.5718, 0.8469], ["N", 0.0926, 0.0192, 0.9078], ["O", 0.7018, 0.1127, 0.906], ["Ta", 0.9445, 0.8543, 0.932], ["Ta", 0.3157, 0.9176, 0.8245], ["O", 0.8411, 0.1935, 0.6323], ["Mg", 0.1363, 0.1226, 0.8318], ["Mg", 0.4248, 0.9199, 0.7101], ["N", 0.4983, 0.9943, 0.9602], ["Ta", 0.354, 0.4099, 0.7745], ["N", 0.5396, 0.5442, 0.7485], ["Mg", 0.2088, 0.0112, 0.711], ["Mg", 0.4617, 0.2692, 0.8291], ["O", 0.2138, 0.8385, 0.6963], ["Mg", 0.4633, 0.1613, 0.6568], ["Ta", 0.0995, 0.6945, 0.669], ["O", 0.4607, 0.5699, 0.902], ["O", 0.6579, 0.8369, 0.9646], ["Ta", 0.5067, 0.3338, 0.9382], ["O", 0.1587, 0.8065, 0.6329], ["O", 0.2525, 0.3433, 0.7397], ["O", 0.5012, 0.2206, 0.9045], ["O", 0.7008, 0.2673, 0.7497], ["N", 0.9969, 0.012, 0.6325], ["O", 0.5259, 0.5184, 0.6333], ["Ta", 0.4812, 0.6611, 0.6632], ["O", 0.817, 0.1416, 0.9637], ["O", 0.5025, 0.0253, 0.6314], ["Ta", 0.8503, 0.8882, 0.6636], ["O", 0.9375, 0.9801, 0.8303], ["O", 0.3582, 0.6588, 0.6315], ["O", 0.1839, 0.8358, 0.9632], ["O", 0.9004, 0.6197, 0.677], ["O", 0.0067, 0.0069, 0.9639], ["Ta", 0.9844, 0.3518, 0.6606], ["Ta", 0.6586, 0.0035, 0.9387], ["N", 0.8555, 0.6883, 0.963], ["O", 0.7777, 0.8297, 0.9159], ["O", 0.8763, 0.4366, 0.9061], ["O", 0.3178, 0.2794, 0.9169], ["O", 0.4948, 0.4934, 0.9633], ["N", 0.4734, 0.0795, 0.8069], ["O", 0.3091, 0.2677, 0.8608], ["O", 0.4894, 0.8167, 0.6815], ["O", 0.7967, 0.0068, 0.6785], ["O", 0.3594, 0.1891, 0.9649], ["Mg", 0.7036, 0.5243, 0.7761], ["O", 0.3601, 0.8076, 0.8484], ["Ta", 0.7612, 0.8106, 0.8285], ["Ta", 0.2786, 0.0911, 0.892], ["Ta", 0.7021, 0.5236, 0.6589], ["O", 0.3116, 0.1693, 0.631], ["O", 0.1069, 0.5329, 0.7437], ["O", 0.5437, 0.0953, 0.6874], ["Ta", 0.1506, 0.1596, 0.6584], ["Mg", 0.1403, 0.4823, 0.941], ["N", 0.3121, 0.5563, 0.7894], ["Mg", 0.4061, 0.3599, 0.7096], ["O", 0.2799, 0.5252, 0.8574], ["O", 0.3035, 0.1831, 0.6848], ["O", 0.9663, 0.7063, 0.9135]]}, "structure_after_r2scan": {"lattice_angstrom": [[9.228, 5.328, 0.0], [-9.228, 5.328, 0.0], [0.0, 0.0, 45.971]], "sites_fractional": [["Si", 0.998, 0.4991, 0.5957], ["Si", 0.1653, 0.828, 0.5973], ["Si", 0.9977, 0.0003, 0.5954], ["Si", 0.1647, 0.3302, 0.5955], ["Si", 0.3365, 0.6638, 0.5965], ["Si", 0.3271, 0.1647, 0.595], ["Si", 0.5032, 0.5006, 0.5966], ["Si", 0.6658, 0.8343, 0.5964], ["Si", 0.4986, 0.0023, 0.5967], ["Si", 0.6645, 0.3341, 0.5964], ["Si", 0.8334, 0.672, 0.5954], ["Si", 0.8333, 0.1699, 0.5965], ["C", 0.168, 0.6642, 0.5832], ["C", 0.3299, 0.998, 0.5832], ["C", 0.1637, 0.1657, 0.5814], ["C", 0.3341, 0.4968, 0.583], ["C", 0.4993, 0.8345, 0.5831], ["C", 0.4978, 0.3319, 0.5828], ["C", 0.6654, 0.668, 0.5821], ["C", 0.831, 0.0011, 0.5827], ["C", 0.6665, 0.1688, 0.5829], ["C", 0.8318, 0.5017, 0.583], ["C", 0.0021, 0.8344, 0.5826], ["C", 0.0, 0.334, 0.5823], ["Si", 0.1672, 0.6663, 0.5417], ["Si", 0.3323, 0.9991, 0.5417], ["Si", 0.166, 0.1664, 0.5409], ["Si", 0.3336, 0.4992, 0.5416], ["Si", 0.4999, 0.8336, 0.5418], ["Si", 0.4996, 0.3332, 0.5415], ["Si", 0.6661, 0.6669, 0.5413], ["Si", 0.8326, 0.0002, 0.5415], ["Si", 0.6668, 0.1672, 0.5417], ["Si", 0.8328, 0.5001, 0.5416], ["Si", 0.0008, 0.8336, 0.5415], ["Si", 1.0, 0.3333, 0.5413], ["C", 0.1667, 0.5, 0.5278], ["C", 0.3333, 0.8333, 0.5278], ["C", 0.1667, 1.0, 0.5278], ["C", 0.3333, 0.3333, 0.5278], ["C", 0.5, 0.6667, 0.5278], ["C", 0.5, 0.1667, 0.5278], ["C", 0.6667, 0.5, 0.5278], ["C", 0.8333, 0.8333, 0.5278], ["C", 0.6667, 1.0, 0.5278], ["C", 0.8333, 0.3333, 0.5278], ["C", 0.0, 0.6667, 0.5278], ["C", 0.0, 0.1667, 0.5278], ["Si", 0.1667, 0.5, 0.4866], ["Si", 0.3333, 0.8333, 0.4866], ["Si", 0.1667, 1.0, 0.4866], ["Si", 0.3333, 0.3333, 0.4866], ["Si", 0.5, 0.6667, 0.4866], ["Si", 0.5, 0.1667, 0.4866], ["Si", 0.6667, 0.5, 0.4866], ["Si", 0.8333, 0.8333, 0.4866], ["Si", 0.6667, 1.0, 0.4866], ["Si", 0.8333, 0.3333, 0.4866], ["Si", 0.0, 0.6667, 0.4866], ["Si", 0.0, 0.1667, 0.4866], ["C", 0.1667, 0.6667, 0.4729], ["C", 0.3333, 0.0, 0.4729], ["C", 0.1667, 0.1667, 0.4729], ["C", 0.3333, 0.5, 0.4729], ["C", 0.5, 0.8333, 0.4729], ["C", 0.5, 0.3333, 0.4729], ["C", 0.6667, 0.6667, 0.4729], ["C", 0.8333, 0.0, 0.4729], ["C", 0.6667, 0.1667, 0.4729], ["C", 0.8333, 0.5, 0.4729], ["C", 0.0, 0.8333, 0.4729], ["C", 0.0, 0.3333, 0.4729], ["Si", 0.1667, 0.6667, 0.4318], ["Si", 0.3333, 0.0, 0.4318], ["Si", 0.1667, 0.1667, 0.4318], ["Si", 0.3333, 0.5, 0.4318], ["Si", 0.5, 0.8333, 0.4318], ["Si", 0.5, 0.3333, 0.4318], ["Si", 0.6667, 0.6667, 0.4318], ["Si", 0.8333, 0.0, 0.4318], ["Si", 0.6667, 0.1667, 0.4318], ["Si", 0.8333, 0.5, 0.4318], ["Si", 0.0, 0.8333, 0.4318], ["Si", 0.0, 0.3333, 0.4318], ["C", 1.0, 0.5, 0.4182], ["C", 0.1667, 0.8333, 0.4182], ["C", 0.0, 0.0, 0.4182], ["C", 0.1667, 0.3333, 0.4182], ["C", 0.3333, 0.6667, 0.4182], ["C", 0.3333, 0.1667, 0.4182], ["C", 0.5, 0.5, 0.4182], ["C", 0.6667, 0.8333, 0.4182], ["C", 0.5, 1.0, 0.4182], ["C", 0.6667, 0.3333, 0.4182], ["C", 0.8333, 0.6667, 0.4182], ["C", 0.8333, 0.1667, 0.4182], ["Si", 1.0, 0.5, 0.377], ["Si", 0.1667, 0.8333, 0.377], ["Si", 0.0, 0.0, 0.377], ["Si", 0.1667, 0.3333, 0.377], ["Si", 0.3333, 0.6667, 0.377], ["Si", 0.3333, 0.1667, 0.377], ["Si", 0.5, 0.5, 0.377], ["Si", 0.6667, 0.8333, 0.377], ["Si", 0.5, 1.0, 0.377], ["Si", 0.6667, 0.3333, 0.377], ["Si", 0.8333, 0.6667, 0.377], ["Si", 0.8333, 0.1667, 0.377], ["C", 0.1667, 0.6667, 0.3633], ["C", 0.3333, 0.0, 0.3633], ["C", 0.1667, 0.1667, 0.3633], ["C", 0.3333, 0.5, 0.3633], ["C", 0.5, 0.8333, 0.3633], ["C", 0.5, 0.3333, 0.3633], ["C", 0.6667, 0.6667, 0.3633], ["C", 0.8333, 0.0, 0.3633], ["C", 0.6667, 0.1667, 0.3633], ["C", 0.8333, 0.5, 0.3633], ["C", 0.0, 0.8333, 0.3633], ["C", 0.0, 0.3333, 0.3633], ["H", 0.1667, 0.6667, 0.34], ["H", 0.3333, 0.0, 0.34], ["H", 0.1667, 0.1667, 0.34], ["H", 0.3333, 0.5, 0.34], ["H", 0.5, 0.8333, 0.34], ["H", 0.5, 0.3333, 0.34], ["H", 0.6667, 0.6667, 0.34], ["H", 0.8333, 0.0, 0.34], ["H", 0.6667, 0.1667, 0.34], ["H", 0.8333, 0.5, 0.34], ["H", 0.0, 0.8333, 0.34], ["H", 0.0, 0.3333, 0.34], ["Si", 0.998, 0.4983, 0.0009], ["Si", 0.1695, 0.8322, 0.9993], ["Si", 0.0011, 0.9986, 0.0008], ["Si", 0.1641, 0.3335, 0.9989], ["Si", 0.3343, 0.6651, 0.0003], ["Si", 0.336, 0.168, 0.0003], ["Si", 0.4993, 0.4963, 0.9996], ["Si", 0.6654, 0.8317, 0.0005], ["Si", 0.4996, 0.998, 0.9983], ["Si", 0.6683, 0.3337, 0.0002], ["Si", 0.8368, 0.6699, 0.0003], ["Si", 0.831, 0.1615, 0.9997], ["C", 0.1666, 0.6648, 0.0134], ["C", 0.3344, 0.9999, 0.0128], ["C", 0.1676, 0.1676, 0.013], ["C", 0.3332, 0.4978, 0.0131], ["C", 0.4996, 0.8331, 0.0139], ["C", 0.5016, 0.333, 0.014], ["C", 0.666, 0.6648, 0.0131], ["C", 0.8338, 0.9976, 0.0138], ["C", 0.6661, 0.1652, 0.0128], ["C", 0.8336, 0.5007, 0.0141], ["C", 0.0041, 0.8344, 0.0138], ["C", 0.9973, 0.3307, 0.0132], ["Si", 0.1666, 0.6664, 0.0546], ["Si", 0.3337, 0.9998, 0.0543], ["Si", 0.1669, 0.1671, 0.0545], ["Si", 0.3333, 0.4994, 0.0544], ["Si", 0.4998, 0.8335, 0.0546], ["Si", 0.5004, 0.3335, 0.0548], ["Si", 0.6662, 0.6661, 0.0545], ["Si", 0.8332, 0.9995, 0.0548], ["Si", 0.6662, 0.1661, 0.0543], ["Si", 0.8331, 0.5, 0.0549], ["Si", 0.0011, 0.8335, 0.0548], ["Si", 0.9993, 0.3326, 0.0545], ["C", 0.1667, 0.5, 0.0683], ["C", 0.3333, 0.8333, 0.0683], ["C", 0.1667, 1.0, 0.0683], ["C", 0.3333, 0.3333, 0.0683], ["C", 0.5, 0.6667, 0.0683], ["C", 0.5, 0.1667, 0.0683], ["C", 0.6667, 0.5, 0.0683], ["C", 0.8333, 0.8333, 0.0683], ["C", 0.6667, 1.0, 0.0683], ["C", 0.8333, 0.3333, 0.0683], ["C", 0.0, 0.6667, 0.0683], ["C", 0.0, 0.1667, 0.0683], ["Si", 0.1667, 0.5, 0.1095], ["Si", 0.3333, 0.8333, 0.1095], ["Si", 0.1667, 1.0, 0.1095], ["Si", 0.3333, 0.3333, 0.1095], ["Si", 0.5, 0.6667, 0.1095], ["Si", 0.5, 0.1667, 0.1095], ["Si", 0.6667, 0.5, 0.1095], ["Si", 0.8333, 0.8333, 0.1095], ["Si", 0.6667, 1.0, 0.1095], ["Si", 0.8333, 0.3333, 0.1095], ["Si", 0.0, 0.6667, 0.1095], ["Si", 0.0, 0.1667, 0.1095], ["C", 0.1667, 0.6667, 0.1233], ["C", 0.3333, 0.0, 0.1233], ["C", 0.1667, 0.1667, 0.1233], ["C", 0.3333, 0.5, 0.1233], ["C", 0.5, 0.8333, 0.1233], ["C", 0.5, 0.3333, 0.1233], ["C", 0.6667, 0.6667, 0.1233], ["C", 0.8333, 0.0, 0.1233], ["C", 0.6667, 0.1667, 0.1233], ["C", 0.8333, 0.5, 0.1233], ["C", 0.0, 0.8333, 0.1233], ["C", 0.0, 0.3333, 0.1233], ["Si", 0.1667, 0.6667, 0.1643], ["Si", 0.3333, 0.0, 0.1643], ["Si", 0.1667, 0.1667, 0.1643], ["Si", 0.3333, 0.5, 0.1643], ["Si", 0.5, 0.8333, 0.1643], ["Si", 0.5, 0.3333, 0.1643], ["Si", 0.6667, 0.6667, 0.1643], ["Si", 0.8333, 0.0, 0.1643], ["Si", 0.6667, 0.1667, 0.1643], ["Si", 0.8333, 0.5, 0.1643], ["Si", 0.0, 0.8333, 0.1643], ["Si", 0.0, 0.3333, 0.1643], ["C", 1.0, 0.5, 0.1779], ["C", 0.1667, 0.8333, 0.1779], ["C", 0.0, 0.0, 0.1779], ["C", 0.1667, 0.3333, 0.1779], ["C", 0.3333, 0.6667, 0.1779], ["C", 0.3333, 0.1667, 0.1779], ["C", 0.5, 0.5, 0.1779], ["C", 0.6667, 0.8333, 0.1779], ["C", 0.5, 1.0, 0.1779], ["C", 0.6667, 0.3333, 0.1779], ["C", 0.8333, 0.6667, 0.1779], ["C", 0.8333, 0.1667, 0.1779], ["Si", 1.0, 0.5, 0.2191], ["Si", 0.1667, 0.8333, 0.2191], ["Si", 0.0, 0.0, 0.2191], ["Si", 0.1667, 0.3333, 0.2191], ["Si", 0.3333, 0.6667, 0.2191], ["Si", 0.3333, 0.1667, 0.2191], ["Si", 0.5, 0.5, 0.2191], ["Si", 0.6667, 0.8333, 0.2191], ["Si", 0.5, 1.0, 0.2191], ["Si", 0.6667, 0.3333, 0.2191], ["Si", 0.8333, 0.6667, 0.2191], ["Si", 0.8333, 0.1667, 0.2191], ["C", 0.1667, 0.6667, 0.2328], ["C", 0.3333, 0.0, 0.2328], ["C", 0.1667, 0.1667, 0.2328], ["C", 0.3333, 0.5, 0.2328], ["C", 0.5, 0.8333, 0.2328], ["C", 0.5, 0.3333, 0.2328], ["C", 0.6667, 0.6667, 0.2328], ["C", 0.8333, 0.0, 0.2328], ["C", 0.6667, 0.1667, 0.2328], ["C", 0.8333, 0.5, 0.2328], ["C", 0.0, 0.8333, 0.2328], ["C", 0.0, 0.3333, 0.2328], ["H", 0.1667, 0.6667, 0.2561], ["H", 0.3333, 0.0, 0.2561], ["H", 0.1667, 0.1667, 0.2561], ["H", 0.3333, 0.5, 0.2561], ["H", 0.5, 0.8333, 0.2561], ["H", 0.5, 0.3333, 0.2561], ["H", 0.6667, 0.6667, 0.2561], ["H", 0.8333, 0.0, 0.2561], ["H", 0.6667, 0.1667, 0.2561], ["H", 0.8333, 0.5, 0.2561], ["H", 0.0, 0.8333, 0.2561], ["H", 0.0, 0.3333, 0.2561], ["O", 0.685, 0.3571, 0.8511], ["Mg", 0.4967, 0.6548, 0.9424], ["Ta", 0.3169, 0.8158, 0.935], ["N", 0.1274, 0.5303, 0.6784], ["Ta", 0.8401, 0.5182, 0.941], ["O", 0.4983, 0.8173, 0.9181], ["O", 0.3387, 0.6651, 0.9648], ["Mg", 0.8902, 0.4392, 0.7554], ["O", 0.6676, 0.8352, 0.6326], ["O", 0.0318, 0.9628, 0.6845], ["O", 0.6646, 0.8206, 0.7982], ["O", 0.0763, 0.2491, 0.6825], ["Mg", 0.4552, 0.7309, 0.8767], ["O", 0.9844, 0.4921, 0.9647], ["Ta", 0.5059, 0.1793, 0.7706], ["N", 0.6078, 0.408, 0.693], ["O", 0.8394, 0.4556, 0.796], ["Mg", 0.7099, 0.2719, 0.8904], ["O", 0.2345, 0.2419, 0.7997], ["O", 0.1528, 0.3117, 0.6316], ["O", 0.5111, 0.3462, 0.7908], ["O", 0.151, 0.3307, 0.9635], ["Mg", 0.6877, 0.656, 0.8896], ["Ta", 0.2998, 0.4, 0.8843], ["O", 0.8428, 0.3053, 0.6868], ["N", 0.6705, 0.3487, 0.9624], ["Ta", 0.2525, 0.6588, 0.7659], ["Mg", 0.1817, 0.4322, 0.7107], ["O", 0.6555, 0.3444, 0.6328], ["O", 0.7782, 0.6458, 0.8083], ["O", 0.8232, 0.6644, 0.8593], ["Mg", 0.1601, 0.176, 0.9425], ["O", 0.4213, 0.7878, 0.7447], ["O", 0.6346, 0.7594, 0.8595], ["O", 0.7493, 0.7977, 0.7331], ["N", 0.3626, 0.1082, 0.7434], ["Ta", 0.8401, 0.5287, 0.8341], ["O", 0.2014, 0.6308, 0.9159], ["O", 0.2243, 0.9896, 0.8492], ["O", 0.6685, 0.4915, 0.9166], ["O", 0.9897, 0.4918, 0.6315], ["Mg", 0.6634, 0.2542, 0.7072], ["N", 0.3075, 0.921, 0.9032], ["O", 0.3735, 0.4939, 0.6884], ["O", 0.8304, 0.6856, 0.6308], ["N", 0.2034, 0.7519, 0.7959], ["O", 0.8202, 0.5685, 0.7409], ["Mg", 0.5912, 0.7634, 0.7595], ["Mg", 0.0504, 0.6124, 0.8894], ["N", 0.6795, 0.6773, 0.6774], ["Mg", 0.2157, 0.5955, 0.8286], ["O", 0.1254, 0.3357, 0.9017], ["Mg", 0.6307, 0.0012, 0.6604], ["Ta", 0.6918, 0.6127, 0.7213], ["O", 0.0259, 0.5675, 0.8473], ["N", 0.1057, 0.0128, 0.9101], ["O", 0.7083, 0.1036, 0.9061], ["Ta", 0.948, 0.8511, 0.9322], ["Ta", 0.3084, 0.9035, 0.8243], ["O", 0.8395, 0.1869, 0.6323], ["Mg", 0.139, 0.1105, 0.8315], ["Mg", 0.4179, 0.8905, 0.7076], ["N", 0.499, 0.9878, 0.9603], ["Ta", 0.3434, 0.3925, 0.7741], ["N", 0.5342, 0.5251, 0.749], ["Mg", 0.2021, 0.9997, 0.7114], ["Mg", 0.485, 0.2616, 0.8323], ["O", 0.2084, 0.8245, 0.6968], ["Mg", 0.4547, 0.1438, 0.6572], ["Ta", 0.0969, 0.6826, 0.6682], ["O", 0.4635, 0.5614, 0.9021], ["O", 0.658, 0.8303, 0.9647], ["Ta", 0.5105, 0.3293, 0.9374], ["O", 0.1593, 0.8046, 0.6331], ["O", 0.2451, 0.333, 0.7389], ["O", 0.5065, 0.2086, 0.9053], ["O", 0.687, 0.2589, 0.75], ["N", 0.9953, 0.0051, 0.6326], ["O", 0.5239, 0.5105, 0.633], ["Ta", 0.4785, 0.6435, 0.6623], ["O", 0.8134, 0.1374, 0.9641], ["O", 0.501, 0.0172, 0.6317], ["Ta", 0.847, 0.8761, 0.6633], ["O", 0.9378, 0.9712, 0.8315], ["O", 0.3545, 0.6505, 0.6317], ["O", 0.1843, 0.8306, 0.9634], ["O", 0.8993, 0.6072, 0.6774], ["O", 0.0067, 0.9984, 0.9648], ["Ta", 0.982, 0.3409, 0.6606], ["Ta", 0.659, 0.9944, 0.939], ["N", 0.8583, 0.6838, 0.9634], ["O", 0.7843, 0.8295, 0.9155], ["O", 0.8951, 0.4297, 0.9092], ["O", 0.3268, 0.2761, 0.9156], ["O", 0.4962, 0.4886, 0.9631], ["N", 0.4642, 0.0729, 0.8079], ["O", 0.3219, 0.2565, 0.8594], ["O", 0.4906, 0.8007, 0.681], ["O", 0.7927, 0.993, 0.6789], ["O", 0.3469, 0.1855, 0.9645], ["Mg", 0.6996, 0.5158, 0.7769], ["O", 0.3648, 0.8007, 0.8475], ["Ta", 0.7647, 0.8008, 0.8286], ["Ta", 0.2842, 0.076, 0.8917], ["Ta", 0.7027, 0.5116, 0.6591], ["O", 0.311, 0.1638, 0.6309], ["O", 0.0966, 0.5167, 0.7438], ["O", 0.5342, 0.0767, 0.6884], ["Ta", 0.1494, 0.1501, 0.6578], ["Mg", 0.0846, 0.4313, 0.9346], ["N", 0.3077, 0.5448, 0.7884], ["Mg", 0.4009, 0.3379, 0.7109], ["O", 0.2976, 0.5229, 0.8558], ["O", 0.2996, 0.1673, 0.6845], ["O", 0.9627, 0.6973, 0.9139]]}, "definitions": "The barrier for holes is the channel's valence edge less the insulator's, and that for electrons is the insulator's conduction edge less the channel's. By our own rule, the glass's valence edge passes over one filled level for every 20 anions, which in oxides usually puts it 0.2 to 0.7 eV under the highest, and with nitrogen can put it further. Its conduction edge passes over up to as many empty levels that are spread over fewer than ten atoms.", "run_times": ["r²SCAN and HSE06 on the channel's crystal (8 atoms): 8 s on 16 vCPUs (Intel Xeon).", "melt, quench and vibrations of the glass with PET-MAD, 6 runs (109 atoms): 1,885 to 2,444 s each on 4 vCPUs (AMD EPYC).", "r²SCAN relaxation of the glass in the DFT code, 6 runs (109 atoms): 265 to 553 s each on 16 vCPUs (Intel Xeon).", "levels of the glass in the DFT code, once with HSE06 and twice with dielectric-dependent PBE0, 6 runs (109 atoms): 301 to 1,048 s each on 16 vCPUs (Intel Xeon).", "melt and quench of the insulator on the channel with PET-MAD, 10 runs (283 atoms): 1,303 to 3,992 s each on 16 vCPUs (AMD EPYC).", "r²SCAN relaxation of the stack in the DFT code, 10 runs (379 atoms): 223 to 575 s each on 16 vCPUs (Intel Xeon)."]}